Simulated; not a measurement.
{"formula": "Pb2Ti3O8", "space_group": "C2/m", "property": "point defect", "of": {"defect": "Al on Ti's site", "site": ["Ti", "2a", 0, 0, 0]}, "method": {"name": "r²SCAN+rVV10 supercell at one k-point, searched from several starting structures in PBEsol, relaxed in VASP, given its energies by single points in our DFT code, corrected for its size, and set against HSE06's band edges", "program": "VASP 6.6.1 for the supercells' structures, with our DFT code for their energies, our DFT code for the band edges and the permittivity, and pydefect 0.10.1 for the correction", "known_error": "Twenty-four acceptors' levels were 0.26 eV from measured ones on average, and mostly too deep; formation energies were 0.5 eV off for Schottky and Frenkel pairs, nearly all in halides, and a like calculation of neutral oxygen vacancies was 0.8 eV off. All those tests but the oxygen vacancies' had VASP's energies for the supercells, and not our DFT code's. The cells weren't relaxed again in our DFT code, which would usually change the energies only slightly."}, "notes": ["This Al has no valence electron left to give once the defect's charge is −1, so at +1 the further holes are on the host's atoms. Only the nearest neighbours are listed, so longer bonds may be left out. In such a compound of Pb and Ti, HSE06's gap may be too wide as well as too narrow, and the levels' depths err with it. The edges' error also passes into the formation energies of charged states, and of those with a shallow or localised carrier.", "The remaining notes are on the crystal's structure and ground state.", "The gap in r²SCAN+rVV10 is typically 20 to 30% too narrow, by our tests."], "caution": "Some of these results are doubtful; see the notes after them.", "structure": {"cell": {"a": 12.214, "b": 5.999, "c": 5.133, "beta": 109.71}, "sites": [["Pb", "4i", 0.2933, 0, 0.8368], ["Ti", "2a", 0, 0, 0], ["Ti", "4h", 0, 0.2591, 0.5], ["O", "4i", 0.0874, 0, 0.3974], ["O", "4i", 0.4022, 0, 0.5365], ["O", "8j", 0.0905, 0.2273, 0.8908]], "relaxed_in": "r²SCAN+rVV10", "starting_structure": "a calculated one, made by putting other elements into a structure from the Materials Project or the Crystallography Open Database and relaxing it with the learned potential PET-OMat"}, "values": {"host_band_gap_eV": 2.81, "stable_charges": [1, -1], "transition_levels": [{"charges": "+1/-1", "above_valence_band_eV": 0.29, "below_conduction_band_eV": 2.52}], "formation_energy_with_fermi_level_at_valence_band_top_eV": {"+1": null, "-1": 1.41}, "formation_energy_with_fermi_level_in_mid_gap_eV": 0.0, "growth_for_these_energies": {"favours_the_defect": "most", "chemical_potentials_from_elements_at_0_K_eV": {"Al": -6.77, "Ti": -7.96}, "in_equilibrium_with": ["the phases into which the crystal would decompose, in its place", "O₂ gas at 1000 K and 1 bar", "solid PbTiO₃ from the Materials Project", "solid PbTi₃O₇ from the Materials Project", "solid Al₂O₃ from the Materials Project"]}}, "ground_state": {"method": "r²SCAN+rVV10", "program": "our DFT code", "energy_above_hull_meV_per_atom": 39, "magnetic_order": "none"}, "notes_on_the_results": {"notes": ["Charges from +1 to −1 were calculated, in a supercell of 65 atoms whose images lie 9.7 Å apart. There, at one mean-value k-point, away from Γ, VASP relaxed ten defect structures with PBEsol, and then, with r²SCAN+rVV10, the best at each charge that the defect held. A relaxation stops, often at its first step in the second functional, once it is predicted to gain under 4 meV more in the first or 8 meV in the second, and that gain is counted. One that runs out of steps may have up to 50 meV left. The size correction (after Kumagai and Oba) uses a static permittivity of 27 to 83 by axis. Of two sites it is on the one that is lowest at a charge of −1, by 0.16 eV in PBEsol. Its other charges were started only there, and on another site its levels may differ.", "Aligned by the mean electrostatic potential, HSE06's valence-band top lies 0.37 eV below r²SCAN+rVV10's, and its conduction-band bottom 0.57 eV above r²SCAN+rVV10's, whose gap is 1.87 eV with the supercell's settings. These values leave out spin–orbit coupling, which narrows the ground state's gap by 0.06 eV. Unless it is said below, a deep level stays put while those edges move, so its depth changes by that edge's shift.", "The formation energies and levels are from single points in our DFT code with r²SCAN+rVV10, at the same k-point, on the structures that VASP relaxed: the perfect cell's and the defect's at charges of +1, 0 and −1, and also as the trapped hole distorts it. The elements' energies are our DFT code's too, as the chemical potentials are. The structures, the spins and the orbitals that decide which states count are VASP's. So are r²SCAN's own gap and band edges above.", "The level (+1/−1) takes more than one electron at once (negative U), and there the charge 0 lies 0.20 eV higher with its hole self-trapped (and its self-interaction taken out).", "At a charge of −1, it has 6 O at 1.91 Å, where Ti had 6 O at 1.95 Å. At a charge of +1, it has 6 O at 1.85 to 2.06 Å, where Ti had 6 O at 1.95 Å, and lies 0.3 Å off the site.", "These energies put the crystal 39 meV per atom above its competing phases of other formulas, so it is taken as level with them, which narrows the chemical potentials' range or fixes them.", "These further numbers aren't settled. The distortion that traps the hole costs 0.79 eV, so that its light would peak at 1.93 eV.", "With the Fermi level at the valence-band top, the formation energy is 1.32 eV at a charge of 0. By these runs that charge is never stable.", "O₂ is taken as no richer than at 1000 K and 1 bar, and all else is at 0 K. With the Fermi level less than 1.41 eV below the conduction-band bottom its energy is below zero, so it would form until it had pushed the Fermi level back.", "With two or more holes, this defect may have a lower structure than the search found, since two O atoms can then bond, and not every pair was tried. So the values that this is likeliest to change aren't given, and the others are for the structures that were found."]}, "run_times": {"this_property": ["Our DFT code, r²SCAN single point, 2 runs (13 atoms): 8 s (60 k-points) and 14 s (240 k-points) on 4 vCPUs (Intel Xeon 6975P-C).", "Our DFT code, r²SCAN single point with band energies, 3 runs (13 atoms): from 10 s (60 k-points, bands at 10 k-points) to 32 s (60 k-points, bands at 116 k-points) on 4 vCPUs, summing to 56 s.", "Our DFT code, HSE06 single point (13 atoms, 60 k-points): 39 s on 16 vCPUs (AMD EPYC).", "Our DFT code, r²SCAN DFPT Γ-point phonons, permittivity and Born charges with their ground state (13 atoms, 84 k-points, further k-points of its own for the field's response): 1.9 min on 4 vCPUs (Intel Xeon Platinum 8488C).", "pydefect, finite-size charge corrections, 15 runs: 2 to 4 s each on 4 vCPUs (AMD EPYC), summing to 38 s.", "Our DFT code, r²SCAN+rVV10 single point, 5 runs (65 atoms, 1 k-point): from 28 s to 85 s (spin-polarised) on 4 vCPUs (Intel Xeon), summing to 4.4 min.", "Our DFT code, r²SCAN+rVV10 single point with band energies, 2 runs (13 atoms, 135 k-points): 10 s (bands at 4 k-points) and 37 s (bands at 15 k-points) on 4 vCPUs (Intel Xeon).", "Its runs, timed or not, include those on the perfect crystal, and any on an element, but not those behind its hull of competing phases."]}}